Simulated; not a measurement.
{"formula": "K2CuSi4O10", "space_group": "P2_1/m", "property": "band gap", "method": {"name": "HSE06, without phonons or spin–orbit coupling", "program": "dft", "known_error": "In our tests on nine magnetic oxides of copper, HSE06's gap was always wider than the measured one, by 1.4 eV on average."}, "notes": ["Excitations within a partly filled d shell can absorb light far below this gap.", "Coordinates of k are in the reciprocal axes of the conventional cell.", "The remaining notes are on the crystal's structure and ground state.", "r²SCAN can choose the wrong magnetic order, or give one to a crystal that really has none."], "caution": "The crystal's structure or ground state is in some doubt; see the notes after the results.", "structure": {"cell": {"a": 11.042, "b": 8.249, "c": 11.295, "beta": 110.99}, "sites": [["K", "2e", 0.0226, 0.25, 0.4567], ["K", "2e", 0.4175, 0.25, 0.4129], ["K", "2e", 0.5366, 0.25, 0.0298], ["K", "2e", 0.9432, 0.25, 0.058], ["Cu", "4f", 0.2111, 0.5042, 0.7867], ["Si", "4f", 0.0963, 0.5561, 0.2616], ["Si", "4f", 0.2472, 0.059, 0.0875], ["Si", "4f", 0.2728, 0.5579, 0.5359], ["Si", "4f", 0.4866, 0.0655, 0.7507], ["O", "2e", 0.2062, 0.25, 0.0638], ["O", "2e", 0.5439, 0.25, 0.7681], ["O", "2e", 0.6909, 0.25, 0.4616], ["O", "2e", 0.9217, 0.25, 0.7264], ["O", "4f", 0.0298, 0.5429, 0.7504], ["O", "4f", 0.1403, 0.523, 0.1398], ["O", "4f", 0.1751, 0.5139, 0.605], ["O", "4f", 0.2188, 0.0031, 0.3881], ["O", "4f", 0.2501, 0.5341, 0.9668], ["O", "4f", 0.388, 0.0561, 0.2048], ["O", "4f", 0.3944, 0.0308, 0.8276], ["O", "4f", 0.4146, 0.0328, 0.5977]], "relaxed_in": "r²SCAN", "starting_structure": "a measured one from the Crystallography Open Database"}, "values": {"band_gap_eV": 4.64, "gap_type": "direct", "valence_top_at": "zone-boundary point k = (0.5, 0, −0.5)", "conduction_bottom_at": "zone-boundary point k = (0.5, 0, −0.5)", "least_direct_gap_eV": 4.64, "sizes_of_the_largest_moments_within_atomic_spheres_μB": {"Cu": 0.77}}, "ground_state": {"method": "r²SCAN", "program": "dft", "energy_above_hull_meV_per_atom": 0, "band_gap_eV": 2.17, "magnetic_order": "antiferromagnetic", "kind_of_order_is_decided_in_this_method": false}, "notes_on_the_results": {"notes": ["The conduction bands are as low at Γ, to within 0.01 eV.", "The remaining notes are on the crystal's structure and ground state.", "The magnetic order is undecided, since the lowest states are too close to rank with confidence.", "The gap depends on the order: in r²SCAN and on the same k-points, another state, with a net moment of 0.5 μB per formula unit, has a gap that is 0.10 eV narrower."]}, "run_times": {"this_property": ["HSE06 single point with band energies (68 atoms, 8 k-points, bands at 5 k-points, spin-polarised): 1.8 min on 32 vCPUs (AMD EPYC)."]}}